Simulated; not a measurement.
{"formula": "NaRa2ReO6", "space_group": "Fm-3m", "property": "refractive index and optical absorption", "method": {"name": "r²SCAN by independent particles, moved to HSE06's gap, without excitons, local fields, phonons or spin–orbit coupling", "program": "dft", "known_error": "In our tests on 54 crystals with direct gaps over 1.2 eV, it missed the refractive index measured below the gap by 3% on average, while Abbe numbers were about a quarter too high, and absorption near the edge was often only half the measured."}, "notes": ["If p, d or f levels of Re form a band edge, spin–orbit coupling mixes them, which can brighten a weak or forbidden transition, though not one that parity forbids.", "The onsets share the error of HSE06's gap. In our tests on 25 oxides of early transition metals to which it gave 2 to 4 eV, HSE06 missed the measured gap, mostly an edge of absorption, by 0.4 eV on average, and was usually too wide.", "The remaining notes are on the crystal's structure and ground state.", "Nearly all the compounds of Ra from which the hull is built are copies of like elements' compounds, so a missing competing phase is likelier than usual.", "The gap in r²SCAN is typically 20 to 30% too narrow, by our tests."], "values": {"refractive_index_at_long_wavelengths": 2.15, "electronic_permittivity": 4.64, "refractive_index_at_589_nm": 2.25, "abbe_number": 16, "onset_of_direct_absorption_at_1_per_μm_eV": 3.7, "onset_above_band_gap_eV": 0.35, "onset_of_direct_absorption_at_10_per_μm_eV": 3.89, "direct_absorption_at_589_nm_per_μm": 0, "efficiency_of_an_ideal_solar_cell_0.5_μm_thick_by_direct_absorption_percent": 0.8}, "structure": {"cell": {"a": 8.432}, "sites": [["Na", "4a", 0, 0, 0], ["Ra", "8c", 0.25, 0.25, 0.25], ["Re", "4b", 0.5, 0.5, 0.5], ["O", "24e", 0.2769, 0, 0]], "relaxed_in": "r²SCAN", "starting_structure": "a guess, made by putting other elements into another crystal's structure, with its cell estimated from like compounds, by learned potentials and a fit to DFT's volumes"}, "ground_state": {"method": "r²SCAN", "program": "dft", "energy_above_hull_meV_per_atom": 0, "magnetic_order": "none"}, "notes_on_the_results": {"notes": ["Every transition is moved up by 0.94 eV, which makes the least direct gap 3.37 eV, as in HSE06. That is also its band gap, to within 0.02 eV.", "The transition across r²SCAN's least direct gap, at X, is forbidden or nearly so: its Kane energy 2|p|²/m is under 0.01 eV. The first transition at that point whose mean Kane energy is 1 eV or more lies 0.56 eV higher.", "Direct absorption that is under 1 per μm, but can still matter in a thick piece, begins at the least direct gap of 3.37 eV.", "Up to 10 eV, the mean ε₂, smoothed by 0.1 eV, has peaks of 11 at 5.2 eV, 2.9 at 5.8 eV and 5.5 at 9.3 eV."]}, "run_times": {"this_property": ["HSE06 single point (10 atoms, 4×4×4 k-mesh): 11 s on 16 vCPUs (Intel Xeon).", "r²SCAN single point with independent-particle optics, 2 runs (10 atoms, 5×5×5 k-mesh): 5 s (1 k-point for the optics, 31 empty bands) and 30 s (47 empty bands, k·p interpolation between the k-points) on 4 vCPUs (AMD EPYC).", "Together these used 5.3 vCPU-minutes."]}}